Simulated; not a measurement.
{"formula": "Na2AcScTe4", "space_group": "P2/m", "property": "Bader charges", "method": {"name": "r²SCAN+rVV10, with Bader's analysis of the density", "program": "our DFT code", "known_error": "In our tests on over 100 crystals, our DFT code's and VASP's mean charges of an element differed by 0.01 e in the median, and by about 0.3 e at most, in perchlorates, where our DFT code's match a calculation with all the electrons."}, "notes": ["A Bader charge is not an oxidation state: in a salt it's usually smaller, and in an alloy it also counts how the atoms share the space.", "Our own script averages the atoms' charges, and gives any maximum of the density on a bond between two like atoms of a non-metal or metalloid to those atoms.", "The values leave out spin–orbit coupling.", "The remaining notes are on the crystal's structure and ground state.", "The gap in r²SCAN+rVV10 is typically 20 to 30% too narrow, by our tests.", "With spin–orbit coupling a gap in r²SCAN+rVV10 is usually too narrow, so it needn't be nearer the real one than the gap without."], "values": {"mean_charges_e": {"Na": 0.86, "Sc": 1.74, "Ac": 1.88, "Te": -1.33}, "mean_basin_volumes_Å3": {"Na": 10.4, "Sc": 12.7, "Ac": 26.5, "Te": 50.2}}, "structure": {"cell": {"a": 7.824, "b": 4.484, "c": 7.87, "beta": 109.18}, "sites": [["Na", "1a", 0, 0, 0], ["Na", "1e", 0.5, 0.5, 0], ["Sc", "1f", 0, 0.5, 0.5], ["Ac", "1g", 0.5, 0, 0.5], ["Te", "2m", 0.2187, 0, 0.729], ["Te", "2n", 0.2236, 0.5, 0.2559]], "relaxed_in": "r²SCAN+rVV10", "starting_structure": "a calculated one from the Alexandria database"}, "ground_state": {"method": "r²SCAN+rVV10", "program": "our DFT code", "energy_above_hull_meV_per_atom": 49, "magnetic_order": "none"}, "run_times": {"this_property": ["Our DFT code, r²SCAN+rVV10 single point with Bader charges (8 atoms, 144 k-points): 55 s on 4 vCPUs (Intel Xeon)."]}}